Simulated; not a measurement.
{"formula": "Rb3Cr2SnBr9", "space_group": "P-3m1", "property": "orbital make-up of the electronic states", "method": {"name": "r²SCAN+U+rVV10 (U = 1 eV on Cr), with Löwdin's projections of the states", "program": "our DFT code", "known_error": "In our tests on eleven compounds of Cr to Ni, VASP's U, which acts on other orbitals than our DFT code's, gave the d states 1 to 9 points more of the valence edge, in one made the lowest empty state another band's, and moved the d states' centre up by up to 0.4 eV and the anion's p down by up to 0.6 in the five where those were compared, while another choice of orbitals often changes a share by 10 to 60% of itself."}, "notes": ["Our DFT code projects the states on free atoms' orbitals, made orthogonal by Löwdin's method, and our own script averages over energy, so counts and shares are approximate.", "A shell's centre is the mean energy of the middle 80% of its filled states, over all its element's atoms, and its marks are the means around their 10% and 90% points. Its count includes its share of the bonds, so a formally empty shell has one too.", "Energies are from the Fermi level, and states are counted down to −17 eV. A shell may have gaps between its marks, so its centre is a mean and needn't be a level. Weight in a distant band can pull a mark far out, and the centre too.", "The U lowers the filled states of the shell that it acts on and raises the empty ones, so these figures depend on its size.", "Densities of states are of both spins, and are converged to about 5%, except beside narrow peaks and in dips. Those at the Fermi level are averaged over about 0.1 eV, so beside a steep edge they take in its tail.", "The empty d shell of Rb isn't projected on, though those of Ca, Sr and Ba are. So the other atoms' figures take in part of that weight, and can read up to about a fifth higher than they would beside one of those three.", "The rest of the states lies in shells that aren't named, such as most elements' outer s, or in no orbital, as between the atoms. Most metals' empty p shells aren't projected on, so their neighbours' counts and shares take in part of that weight.", "These states are calculated without spin–orbit coupling, which would split Br 4p, Rb 4p and Sn 5p.", "The remaining notes are on the crystal's structure and ground state.", "r²SCAN+U+rVV10 can choose the wrong magnetic order, or give one to a crystal that really has none."], "caution": "The crystal's structure or ground state is in some doubt; see the notes after the results.", "structure": {"cell": {"a": 7.624, "c": 9.408}, "sites": [["Rb", "1a", 0, 0, 0], ["Rb", "2d", "1/3", "2/3", 0.3258], ["Cr", "2d", "1/3", "2/3", 0.846], ["Sn", "1b", 0, 0, 0.5], ["Br", "3e", 0.5, 0, 0], ["Br", "6i", 0.1738, 0.8262, 0.6801]], "relaxed_in": "r²SCAN+U+rVV10 (U = 1 eV on Cr)", "starting_structure": "a calculated one from the Alexandria database"}, "values": {"filled_shells": {"Rb 4p": {"electrons_per_atom": 6.0, "centre_eV": -11.49, "lower_mark_eV": -11.6, "upper_mark_eV": -11.4}, "Cr 3d": {"electrons_per_atom": 4.7, "centre_eV": -2.31, "lower_mark_eV": -4.6, "upper_mark_eV": -0.6}, "Sn 5s": {"electrons_per_atom": 1.9, "centre_eV": -6.1, "lower_mark_eV": -9.5, "upper_mark_eV": -1.4}, "Sn 5p": {"electrons_per_atom": 1.6, "centre_eV": null, "lower_mark_eV": null, "upper_mark_eV": -2.7}, "Br 4p": {"electrons_per_atom": 5.5, "centre_eV": -3.53, "lower_mark_eV": -5.2, "upper_mark_eV": -2.3}}, "states_at_the_fermi_level_per_eV_per_atom": 0.093, "mean_states_per_eV_per_atom_in_ranges_from_the_fermi_level": {"−1.5 to 0 eV": 0.13, "−0.3 to 0 eV": 0.15, "0 to 0.3 eV": 0.07, "0 to 1.5 eV": 0.089}, "shares_at_the_fermi_level_percent": {"Cr 3d": 62, "Br 4p": 23, "Sn 5p": 4, "Sn 5s": 3, "the rest": 8}, "states_at_the_fermi_level_per_eV_per_atom_of_its_element": {"Cr 3d": 0.43, "Sn 5s": 0.037, "Sn 5p": 0.059, "Br 4p": 0.036}}, "ground_state": {"method": "r²SCAN+U+rVV10", "program": "our DFT code", "energy_above_hull_meV_per_atom": 42, "magnetic_order": "ferromagnetic"}, "notes_on_the_results": {"notes": ["Part of Sn 5p lies far down, among the s bands, which pull its lower mark down to −15.8 eV, and can pull its centre too, which comes out at −6.47 eV, so neither is given as a value.", "Within 1.5 eV of the Fermi level the density of states, per eV and atom and averaged over about 0.1 eV, is highest (1.00) at the lower end of that range. Unaveraged, it is under 0.002, as in a gap or a very light band, from about −1.25 to −0.65 eV.", "The remaining notes are on the crystal's structure and ground state.", "The Cr ions lie on a symmetry axis and, by a rough count from the net moment, may have their d level partly filled, and no run started from a Jahn–Teller distortion that alternates from ion to ion. So r²SCAN+U+rVV10 could have missed a gap that needs such a distortion, or an order of the orbitals or charges.", "The electrons with a U may settle in several states, and this is the lowest that a search found in this cell.", "The ground state's Fermi level lies about 0.7 eV above a gap of about 0.6 eV, with 2 electrons between them for every 15 atoms, and about 1.4 eV below a gap of about 0.4 eV, with 2 holes between them for every 15 atoms.", "The crystal comes out as a metal with its U, which suits insulators: a U favours moments, and an order of charges or orbitals that would open a gap can be missed."]}, "run_times": {"this_property": ["Our DFT code, r²SCAN+U+rVV10 single point with density of states (15 atoms, 144 k-points, 700-point k-mesh for the density of states, spin-polarised): 33 s on 16 vCPUs (AMD EPYC)."]}}